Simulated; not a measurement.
{"formula": "Na3GaNp3S8", "space_group": "R-3m", "property": "plasma frequency and Fermi velocity", "method": {"name": "r²SCAN", "program": "The DFT code and BoltzTraP2 26.3.1", "known_error": "In our tests on 28 metals, its plasma frequencies missed the measured ones by 13% in the median and were mostly too high, most of all in the magnets Fe and FeSn, at 1.7 and 2.6 times the measured."}, "notes": ["BoltzTraP2 interpolated the bands from 489 irreducible k-points. The sums over the Fermi surface are at 300 K, without spin–orbit coupling. The plasma frequency is Drude's, unscreened. All electrons are taken to have one mean free path λ, which isn't calculated. Correlations that make electrons heavier are left out.", "In reality an actinide's 5f bands are much changed by spin–orbit coupling and by correlation, which are left out, so these figures are only a rough guide wherever those bands reach the Fermi level.", "These are the figures of the magnetic order that is given, and can change much with that order.", "The remaining notes are on the crystal's structure and ground state.", "A partly filled 5f shell has several states in r²SCAN, and a calculation can end in one that is up to 0.1 eV per atom above the lowest, with another gap and another ranking of the magnetic orders.", "The ground state's moments on neptunium are the spins alone, without the orbital moments that spin–orbit coupling brings. The real moments on neptunium, and their order, may be quite different, or they may vanish.", "r²SCAN puts the filled 5f levels of neptunium too high and the empty ones too low, which can close a gap, and then makes its magnetic order unreliable.", "r²SCAN can give a metal moments that are too large, or that the real one lacks, and can choose the wrong order."], "caution": "Some of these results are doubtful; see the notes after them.", "values": {"plasma_frequency_eV": 1.44, "rms_fermi_velocity_1e5_m_per_s": 3.57, "resistivity_times_mean_free_path_1e-16_ohm_m2": 85.0, "lowest_plasma_frequency_eV": 0.08, "highest_plasma_frequency_eV": 1.77, "resistivity_times_mean_free_path_along_best_axis_1e-16_ohm_m2": 56.7, "resistivity_times_mean_free_path_along_worst_axis_1e-16_ohm_m2": null, "spin_polarisation_of_current_percent": 100}, "structure": {"cell": {"a": 7.954, "c": 19.855}, "sites": [["Na", "9d", 0.5, 0, 0.5], ["Ga", "3a", 0, 0, 0], ["Np", "9e", 0.5, 0, 0], ["S", "6c", 0, 0, 0.256], ["S", "18h", 0.1535, 0.8465, 0.071]], "relaxed_in": "r²SCAN", "starting_structure": "a calculated one from the Alexandria database"}, "ground_state": {"method": "r²SCAN", "program": "dft", "energy_above_hull_meV_per_atom": 89, "magnetic_order": "ferromagnetic", "kind_of_order_is_decided_in_this_method": false}, "notes_on_the_results": {"notes": ["The plasma frequency is 1.77 eV in the ab plane and 0.08 along c, with a root mean square of 1.44.", "The resistivity times λ is 56.7 × 10⁻¹⁶ Ω m² in the ab plane and 21000 along c, with a harmonic mean of 85.0. A product of over 999 isn't given as a value, since it is only rough, and the k-mesh's noise can make it far too low.", "The mean plasma frequency is 1.44 eV for the majority spin and 0.00 eV for the minority spin, which add in squares. In these sums the two spins have 0.15 and 0.00 states per eV and atom. With one relaxation time, the current's spin polarisation is 100%, in favour of the majority spin.", "A plasma frequency under 0.2 eV may be mostly the k-mesh's noise.", "The remaining notes are on the crystal's structure and ground state.", "The magnetic order is undecided, since the lowest states are too close to rank with confidence."]}, "run_times": {"this_property": ["r²SCAN single point with band energies, 7 runs (15 atoms, 400 k-points, spin-polarised): from 73 s (bands at 32 k-points) to 4.3 min (bands at 489 k-points) on 16 vCPUs, summing to 18 min.", "BoltzTraP2, band interpolation and Boltzmann transport, 4 runs (15 atoms, 7 bands): from 2 s (32 irreducible k-points) to 4 s (489 irreducible k-points) on 4 vCPUs, summing to 11 s.", "Together these used 4.8 vCPU-hours."]}}